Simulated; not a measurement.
{"formula": "CdIn4P4S", "space_group": "R3m", "property": "Seebeck coefficient against doping and temperature", "of": {"carriers": "holes"}, "method": {"name": "Boltzmann equation at a constant relaxation time, on r²SCAN's bands with spin–orbit coupling and without rVV10", "program": "The DFT code and BoltzTraP2 26.3.1", "known_error": "In our tests on 18 doped crystals with gaps under 1 eV in r²SCAN, it missed 76 measured coefficients by 24 μV/K in the median, and nine in ten by under 100. Our checks add no k-points between the lines that a note describes, so a value can occasionally be off by several times what they show, above all where many bands cross near an edge, as in a supercell."}, "notes": ["Each mass is that of one parabolic band with as many holes and the same conductivity or Seebeck coefficient.", "While one sign of carrier conducts, the coefficient depends on how the relaxation time changes with energy, and not on its length. The second set of values has scattering in proportion to the density of states, which in doped crystals missed measurements by more, nearly always falling short, and sometimes had the wrong sign.", "Doping only moves the Fermi level in the static crystal's bands, which is crude at 10²¹ per cm³. Phonon drag and polarons are left out, and whether the crystal can be so doped or so heated isn't calculated."], "caution": "Some of these results are doubtful; see the notes after them.", "structure": {"cell": {"a": 4.156, "c": 50.997}, "sites": [["Cd", "3a", 0, 0, 0], ["In", "3a", 0, 0, 0.1988], ["In", "3a", 0, 0, 0.3988], ["In", "3a", 0, 0, 0.5985], ["In", "3a", 0, 0, 0.7988], ["P", "3a", 0, 0, 0.0491], ["P", "3a", 0, 0, 0.2492], ["P", "3a", 0, 0, 0.4491], ["P", "3a", 0, 0, 0.8491], ["S", "3a", 0, 0, 0.6475]], "relaxed_in": "r²SCAN+rVV10", "starting_structure": "a calculated one, made by putting other elements into a structure from the Materials Project or the Crystallography Open Database and relaxing it with the learned potential PET-OMat"}, "values": {"net_doping_per_cm3": [1e+18, 1e+19, 1e+20, 1e+21], "seebeck_coefficient_microvolt_per_K": {"300 K": [464, 275, 129, 35], "600 K": [575, 378, 192, 70], "900 K": [596, 434, 242, 102]}, "seebeck_coefficient_with_scattering_by_density_of_states_microvolt_per_K": {"300 K": [390, 203, 96, 1], "600 K": [514, 320, 150, 12], "900 K": [43, 366, 186, 32]}, "seebeck_coefficient_by_axis_microvolt_per_K": {"a": {"300 K": [465, 275, 128, 28], "600 K": [572, 375, 188, 59], "900 K": [599, 426, 233, 93]}, "c": {"300 K": [456, 272, 155, 69], "600 K": [773, 579, 405, 125], "900 K": [546, 624, 422, 152]}}, "conductivity_over_relaxation_time_1e18_per_ohm_m_s": {"300 K": [0.039, 0.37, 3.2, 28], "600 K": [0.034, 0.34, 3.3, 27], "900 K": [0.033, 0.32, 3.1, 27]}, "conductivity_over_relaxation_time_by_axis_1e18_per_ohm_m_s": {"a": {"300 K": [0.058, 0.55, 4.8, 34], "600 K": [0.05, 0.49, 4.8, 34], "900 K": [0.047, 0.46, 4.5, 34]}, "c": {"300 K": [0.0009, 0.0083, 0.069, 14], "600 K": [0.0015, 0.015, 0.2, 13], "900 K": [0.0046, 0.039, 0.47, 13]}}, "undoped_seebeck_coefficient_microvolt_per_K": {"600 K": -606, "900 K": -401}, "undoped_seebeck_coefficient_with_scattering_by_density_of_states_microvolt_per_K": {"600 K": -772, "900 K": -510}, "undoped_seebeck_coefficient_by_axis_microvolt_per_K": {"a": {"600 K": -514, "900 K": -336}, "c": {"600 K": -829, "900 K": -557}}, "undoped_conductivity_over_relaxation_time_1e18_per_ohm_m_s": {"600 K": 0.00043, "900 K": 0.015}, "undoped_conductivity_over_relaxation_time_by_axis_1e18_per_ohm_m_s": {"a": {"600 K": 0.00045, "900 K": 0.016}, "c": {"600 K": 0.00038, "900 K": 0.013}}, "undoped_carriers_of_each_sign_per_cm3": {"600 K": 1500000000000000.0, "900 K": 6e+16}, "fermi_level_below_the_valence_band_top_eV": {"300 K": [-0.08, -0.01, 0.08, 0.36], "600 K": [-0.21, -0.09, 0.05, 0.34], "900 K": [-0.37, -0.19, 0.0, 0.32]}, "conductivity_mass_in_electron_masses": {"300 K": [0.73, 0.76, 0.87, 1.0], "600 K": [0.84, 0.84, 0.87, 1.0], "900 K": [0.88, 0.89, 0.9, 1.0]}, "seebeck_mass_in_electron_masses": {"300 K": [0.8, 0.83, 1.1, 1.2], "600 K": [0.94, 0.94, 0.96, 1.2], "900 K": [0.97, 0.97, 0.98, 1.2]}, "highest_power_factor_over_relaxation_time_1e10_W_per_m_K2_s": {"300 K": 5.4, "600 K": 13, "900 K": 28}, "doping_at_that_power_factor_per_cm3": {"300 K": 1e+20, "600 K": 1e+21, "900 K": 1e+21}, "seebeck_coefficient_at_that_power_factor_microvolt_per_K": {"300 K": 117, "600 K": 70, "900 K": 102}, "with_a_coefficient_of_at_least_100_microvolt_per_K": {"highest_power_factor_over_relaxation_time_1e10_W_per_m_K2_s": {"600 K": 13}, "doping_at_that_power_factor_per_cm3": {"600 K": 2e+20}, "seebeck_coefficient_at_that_power_factor_microvolt_per_K": {"600 K": 151}}, "gap_of_these_bands_eV": 0.93}, "ground_state": {"method": "r²SCAN+rVV10", "program": "dft", "energy_above_hull_meV_per_atom": 8, "magnetic_order": "none"}, "notes_on_the_results": {"notes": ["The undoped crystal's own electrons and holes change the coefficient by 10 μV/K or more up to 10¹⁸ per cm³ at 900 K, and the second set's often at heavier doping and lower temperature too. Those values hang on the gap, and on giving electrons and holes the same relaxation time. r²SCAN usually makes a gap too narrow. HSE06 gives these bands a gap of 1.28 eV.", "The bands have a gap of 0.93 eV, against a gap of 0.96 eV without spin–orbit coupling.", "The sums count the calculated bands' states within 1.2 eV of the band edges, with BoltzTraP2's limit on the Fermi function's argument (fd._FD_XMAX) set to 60. For the second set, our script finds the mean squared velocity at each energy in bins of 0.005 meV, on up to eight randomly shifted k-meshes.", "BoltzTraP2 interpolated the bands from 550 k-points that symmetry leaves distinct, and misses further points near the edges by about 1 meV. The crystal's lattice planes lie up to 17.0 Å apart, so each k-point near a band edge was put on a line of 16 across the zone, at right angles to those planes. As a check, the sums were repeated with lines of half as many, and with a Fourier series that is smoother from one line to the next, each time with other random shifts. That changes the given tables of Seebeck coefficients and conductivities by 3% or less, with a coefficient's size taken as at least 86 μV/K and at most 500.", "The undoped values hang on the gap, and the coefficient above all on the assumption that electrons and holes have the same relaxation time. At 600 and 900 K they hold only for a perfect crystal, since a real one's defects can outnumber so few carriers. At 300 K so few carriers cross the gap that they aren't given.", "The values without an axis are for grains of all orientations side by side. It can conduct under 5% as well along c as it does at best, so the coefficient there is of little use, and a few carriers of the other sign can set it.", "The highest power factor is sought among the dopings of 10¹⁷ to 10²¹ per cm³ that give the coefficient the carriers' own sign, and leave the Fermi level within 0.5 eV of the gap. At 600 and 900 K it is still rising at one of those limits. At 600 K its coefficient is under 100 μV/K in size, so the carriers' own conduction of heat would leave a poor thermoelectric.", "The remaining notes are on the crystal's structure and ground state.", "At its size, the gap in r²SCAN+rVV10 is typically 20 to 40% too narrow, by our tests, and can be under half the real one."]}, "run_times": {"this_property": ["r²SCAN single point, 2 runs (10 atoms): 7 s (49 k-points) and 16 s (196 k-points) on 4 vCPUs (AMD EPYC).", "r²SCAN single point with band energies, 2 runs (10 atoms, 121 k-points): 10 s (bands at 3 k-points) and 31 s (bands at 72 k-points) on 4 vCPUs (AMD EPYC).", "r²SCAN+SOC single point with band energies, 6 runs (10 atoms, 100 k-points): from 17 s (bands at 12 k-points) to 4.3 min (bands at 233 k-points) on 16 vCPUs, summing to 9.3 min.", "BoltzTraP2, band interpolation and Boltzmann transport, 3 runs (10 atoms, 26 bands): from 40 s (550 irreducible k-points) to 63 s (286 irreducible k-points) on 4 vCPUs (AMD EPYC), summing to 2.7 min.", "Together these used 2.7 vCPU-hours."]}}